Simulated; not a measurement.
{"formula": "K2Cr2O7", "space_group": "C2/c", "property": "effective masses", "method": {"name": "r²SCAN without spin–orbit coupling or phonons, as the bare bands' conductivity masses, averaged over each edge's carriers at 300 K", "program": "The DFT code and BoltzTraP2 26.3.1"}, "notes": ["A carrier's mass is the harmonic mean over directions.", "The distance to the next band is the least at one k-point, among the states within 0.1 eV of the edge.", "A density-of-states mass gives the effective density of states at 300 K, and can lie under the conductivity mass where a band isn't parabolic.", "Coordinates of k are in the reciprocal axes of the conventional cell.", "The remaining notes are on the crystal's structure and ground state.", "In a chromate or an alkali metal's vanadate, the gap in r²SCAN can be too wide, as four were by 15 to 23% in our tests."], "caution": "Some of these results are doubtful; see the notes after them.", "structure": {"cell": {"a": 12.976, "b": 7.369, "c": 7.426, "beta": 91.89}, "sites": [["K", "8f", 0.146, 0.1447, 0.3624], ["Cr", "8f", 0.1033, 0.3264, 0.8684], ["O", "4e", 0, 0.5664, 0.25], ["O", "8f", 0.059, 0.1952, 0.022], ["O", "8f", 0.165, 0.2034, 0.7285], ["O", "8f", 0.1774, 0.5203, 0.4541]], "relaxed_in": "r²SCAN", "starting_structure": "a measured one from the Crystallography Open Database"}, "values": {"electron_mass_mₑ": 16, "electron_masses_by_direction_mₑ": {"at 23° from the normal to the ab plane": 9.4, "at 6° from [10−1]": 22, "along b": 30}, "electron_density_of_states_mass_mₑ": 14, "effective_density_of_conduction_states_at_300_K_per_cm3": 1.4e+21, "conduction_bottom_at": "near k = (0, 0.5, 0)", "distance_to_the_next_conduction_band_eV": 0.0, "hole_mass_mₑ": 16, "hole_masses_by_direction_mₑ": {"along b": 9.3, "along c": 16, "along a": 46}, "hole_density_of_states_mass_mₑ": 17, "effective_density_of_valence_states_at_300_K_per_cm3": 1.8e+21, "valence_top_at": "zone-boundary point k = (0.5, 0.5, 0)", "distance_to_the_next_valence_band_eV": 0.0}, "ground_state": {"method": "r²SCAN", "program": "dft", "energy_above_hull_meV_per_atom": 0, "magnetic_order": "none"}, "notes_on_the_results": {"notes": ["The valence band comes within 0.02 eV of its top at a point near k = (0, 0.5, 0) too."], "on_the_method": {"known_error": "We have no test on bands as narrow as its electrons' and holes', whose masses depend strongly on the functional, and whose real carriers often hop as small polarons."}}, "run_times": {"this_property": ["r²SCAN single point with band energies, 5 runs (22 atoms, 3×3×3 k-mesh): from 10 s (bands at 49 k-points) to 23 s (bands at 320 k-points) on 16 vCPUs, summing to 84 s.", "r²SCAN single point with band energies (22 atoms, 3×3×3 k-mesh, bands at 2 k-points): 12 s on 4 vCPUs (AMD EPYC).", "BoltzTraP2, band interpolation and Boltzmann transport (22 atoms, 13 bands, 349 irreducible k-points): 7 s on 4 vCPUs (AMD EPYC).", "Together these used 24 vCPU-minutes."]}}